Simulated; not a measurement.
{"formula": "CaLaPd8B2", "space_group": "P6/mmm", "property": "relaxed structure and formation energy", "method": {"name": "r²SCAN", "program": "dft", "known_error": "On alloys and other crystals with few anions or none in our tests, it missed measured formation enthalpies by 0.05 eV per atom and volumes by 1.5% on average. Its competing phases and elements may have used any of our builds. Put on one zero, their energies agreed within 0.13 meV per atom in nine of ten, but about one magnetic run in fifty ended in another state."}, "notes": ["A learned potential took the relaxation's first steps, and DFT finished it. No distortion of lower symmetry was looked for, except any that an order of spins or orbitals brings, so the crystal may be unstable against one.", "The hull is built from a list of measured and predicted phases of these elements, in the same method. Most of those were relaxed by a learned potential and then loosely by DFT, which in a few left the potential's cell as it was.", "In our tests the cohesive energies of 22 transition metals missed by 0.4 eV per atom on average, and a compound carries its elements' errors in proportion.", "The states at the Fermi level are averaged over about 0.1 eV.", "A label such as Pd1 counts that element's sites, in the structure's order.", "Our list of phases has no other structure of this formula, so none was compared."], "structure": {"cell": {"a": 5.452, "c": 7.55}, "sites": [["Ca", "1a", 0, 0, 0], ["La", "1b", 0, 0, 0.5], ["Pd", "2d", "1/3", "2/3", 0.5], ["Pd", "6i", 0.5, 0, 0.1943], ["B", "2c", "1/3", "2/3", 0]], "relaxed_in": "r²SCAN", "before_relaxation": {"source": "a calculated one from the Open Quantum Materials Database", "space_group": "P6/mmm", "cell": {"a": 5.494, "c": 7.599}, "sites": [["Ca", "1a", 0, 0, 0], ["La", "1b", 0, 0, 0.5], ["Pd", "2d", "1/3", "2/3", 0.5], ["Pd", "6i", 0.5, 0, 0.1938], ["B", "2c", "1/3", "2/3", 0]]}}, "values": {"formation_energy_eV_per_atom": -0.657, "energy_above_hull_meV_per_atom": 0, "cohesive_energy_eV_per_atom": 4.92, "band_gap_eV": 0.0, "states_at_fermi_level_per_eV_per_atom": 0.22, "unenhanced_sommerfeld_coefficient_mJ_per_K2_per_mol_of_atoms": 0.51, "density_g_per_cm3": 8.99, "volume_Å3_per_atom": 16.19, "magnetic_order": "none", "dimensions_of_bonding": 3, "is_polar": false, "nearest_neighbours_Å": {"Pd–B": 2.15, "Pd–Pd": 2.73, "Ca–Pd": 3.1, "La–Pd": 3.15}, "neighbours": {"Ca": "12 Pd at 3.10 Å, 6 B at 3.15 Å and 2 La at 3.77 Å", "La": "18 Pd (6 at 3.15 and 12 at 3.57 Å) and 2 Ca at 3.77 Å", "Pd1": "9 Pd (6 at 2.79 and 3 at 3.15 Å) and 3 La at 3.15 Å", "Pd2": "2 B at 2.15 Å (94° apart), 7 Pd (4 at 2.73, 2 at 2.79 and 1 at 2.93 Å), 2 Ca at 3.10 Å and 2 La at 3.57 Å", "B": "6 Pd at 2.15 Å and 3 Ca at 3.15 Å"}, "lowest_mixture_of_other_formulas": [{"formula": "LaPd4B", "space_group": "Pnma", "share_of_atoms": 0.5, "formation_energy_eV_per_atom": -0.677, "structure_is_by_analogy": true}, {"formula": "Ca2Pd6B", "space_group": "Fm-3m", "share_of_atoms": 0.375, "formation_energy_eV_per_atom": -0.699, "structure_is_from": "Alexandria"}, {"formula": "Pd2B", "space_group": "Pnnm", "share_of_atoms": 0.125, "formation_energy_eV_per_atom": -0.277, "structure_is_from": "the Materials Project"}], "energy_above_that_mixture_meV_per_atom": -22}, "notes_on_the_results": {"notes": ["The formation energy is relative to fcc Ca, double hcp La, fcc Pd (ferromagnetic in r²SCAN, unlike the real metal; the moments lower that metal by about 10 meV per Pd atom) and α-rhombohedral B.", "The relaxed crystal is itself among the listed phases, one from OQMD.", "No lower state came from starting with parallel spins."]}, "run_times": {"relaxation_and_ground_state": ["The learned potential PET-MAD, first guess at the structure, which DFT may not use (12 atoms): 12 s on 4 vCPUs (AMD EPYC).", "r²SCAN single point, 5 runs (12 atoms): from 6 s (245 k-points, light settings) to 11 s (567 k-points) on 4 vCPUs (AMD EPYC), summing to 43 s.", "r²SCAN relaxation (12 atoms, 245 k-points, 6 steps): 10 s on 16 vCPUs (AMD EPYC).", "r²SCAN single point with band energies (12 atoms, 294 k-points, bands at 109 k-points): 13 s on 16 vCPUs (AMD EPYC).", "Together these used 9.8 vCPU-minutes."]}}